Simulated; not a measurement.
{"formula": "NbSeBr3", "space_group": "P2/c", "property": "Seebeck coefficient against doping and temperature", "of": {"carriers": "holes"}, "method": {"name": "Boltzmann equation at a constant relaxation time, on r²SCAN's bands with spin–orbit coupling and without rVV10", "program": "The DFT code and BoltzTraP2 26.3.1", "known_error": "In our tests on 18 doped crystals with gaps under 1 eV in r²SCAN, it missed 76 measured coefficients by 24 μV/K in the median, and nine in ten by under 100. Our checks add no k-points between the lines that a note describes, so a value can occasionally be off by several times what they show, above all where many bands cross near an edge, as in a supercell."}, "notes": ["Each mass is that of one parabolic band with as many holes and the same conductivity or Seebeck coefficient. Those are of the holes alone, and count the undoped crystal's own among them.", "The values without an axis are for grains of all orientations side by side. In so low a symmetry the axes are the conductivity's principal ones, which are found anew at each doping and temperature.", "While one sign of carrier conducts, the coefficient depends on how the relaxation time changes with energy, and not on its length. The second set of values has scattering in proportion to the density of states, which in doped crystals missed measurements by more, nearly always falling short, and sometimes had the wrong sign.", "The highest power factor is sought among the dopings of 10¹⁷ to 10²¹ per cm³ that give the coefficient the carriers' own sign, and leave the Fermi level within 0.5 eV of the gap.", "Doping only moves the Fermi level in the static crystal's bands, which is crude at 10²¹ per cm³. Phonon drag and polarons are left out, and whether the crystal can be so doped or so heated isn't calculated."], "caution": "Some of these results are doubtful; see the notes after them.", "values": {"net_doping_per_cm3": [1e+18, 1e+19, 1e+20, 1e+21], "seebeck_coefficient_microvolt_per_K": {"300 K": [592, 394, 205, 63], "600 K": [680, 484, 288, 104], "900 K": [57, 479, 322, 124]}, "seebeck_coefficient_with_scattering_by_density_of_states_microvolt_per_K": {"300 K": [531, 334, 144, -13], "600 K": [618, 422, 226, 40], "900 K": [72, 433, 272, 75]}, "seebeck_coefficient_by_axis_microvolt_per_K": {"best conducting": {"300 K": [593, 395, 206, 65], "600 K": [683, 486, 290, 105], "900 K": [-193, 505, 323, 124]}, "second": {"300 K": [591, 394, 204, 62], "600 K": [677, 484, 287, 104], "900 K": [395, 435, 321, 124]}, "third": {"300 K": [589, 392, 202, 60], "600 K": [677, 480, 284, 100], "900 K": [198, 489, 318, 120]}}, "conductivity_over_relaxation_time_1e18_per_ohm_m_s": {"300 K": [0.012, 0.12, 1.1, 6.7], "600 K": [0.0071, 0.07, 0.67, 4.7], "900 K": [0.016, 0.047, 0.44, 3.4]}, "conductivity_over_relaxation_time_by_axis_1e18_per_ohm_m_s": {"best conducting": {"300 K": [0.019, 0.19, 1.8, 11], "600 K": [0.011, 0.11, 1.1, 7.6], "900 K": [0.026, 0.075, 0.71, 5.4]}, "second": {"300 K": [0.012, 0.12, 1.1, 6.6], "600 K": [0.0071, 0.071, 0.68, 4.7], "900 K": [0.017, 0.049, 0.44, 3.4]}, "third": {"300 K": [0.0049, 0.048, 0.45, 2.6], "600 K": [0.0028, 0.027, 0.26, 1.8], "900 K": [0.0052, 0.018, 0.17, 1.3]}}, "undoped_seebeck_coefficient_microvolt_per_K": {"600 K": -166, "900 K": -151}, "undoped_seebeck_coefficient_with_scattering_by_density_of_states_microvolt_per_K": {"600 K": -140, "900 K": -117}, "undoped_seebeck_coefficient_by_axis_microvolt_per_K": {"best conducting": {"600 K": -507, "900 K": -378}, "second": {"600 K": 482, "900 K": 274}, "third": {"600 K": 17, "900 K": 1}}, "undoped_conductivity_over_relaxation_time_1e18_per_ohm_m_s": {"600 K": 0.00047, "900 K": 0.016}, "undoped_conductivity_over_relaxation_time_by_axis_1e18_per_ohm_m_s": {"best conducting": {"600 K": 0.00086, "900 K": 0.03}, "second": {"600 K": 0.00041, "900 K": 0.014}, "third": {"600 K": 0.00015, "900 K": 0.0049}}, "undoped_carriers_of_each_sign_per_cm3": {"600 K": 2.8e+16, "900 K": 1.4e+18}, "fermi_level_below_the_valence_band_top_eV": {"300 K": [-0.12, -0.06, 0.01, 0.11], "600 K": [-0.3, -0.18, -0.06, 0.08], "900 K": [-0.46, -0.34, -0.16, 0.04]}, "conductivity_mass_in_electron_masses": {"300 K": [2.3, 2.3, 2.5, 4.2], "600 K": [4.0, 4.0, 4.2, 6.0], "900 K": [6.2, 6.2, 6.4, 8.4]}, "seebeck_mass_in_electron_masses": {"300 K": [2.1, 2.1, 2.2, 2.2], "600 K": [2.2, 2.2, 2.1, 1.9], "900 K": [1.9, 1.9, 1.9, 1.6]}, "highest_power_factor_over_relaxation_time_1e10_W_per_m_K2_s": {"300 K": 5.0, "600 K": 7.2, "900 K": 6.6}, "doping_at_that_power_factor_per_cm3": {"300 K": 2e+20, "600 K": 3e+20, "900 K": 4e+20}, "seebeck_coefficient_at_that_power_factor_microvolt_per_K": {"300 K": 160, "600 K": 188, "900 K": 197}, "gap_of_these_bands_eV": 0.97}, "structure": {"cell": {"a": 6.604, "b": 6.921, "c": 12.538, "beta": 99.07}, "sites": [["Nb", "4g", 0.0709, 0.142, 0.15], ["Se", "4g", 0.1637, 0.4143, 0.2996], ["Br", "4g", 0.1566, 0.1877, 0.5439], ["Br", "4g", 0.2556, 0.0639, 0.8074], ["Br", "4g", 0.3648, 0.2962, 0.0736]], "relaxed_in": "r²SCAN+rVV10", "starting_structure": "a calculated one from the Materials Project"}, "ground_state": {"method": "r²SCAN+rVV10", "program": "dft", "energy_above_hull_meV_per_atom": 0, "magnetic_order": "none"}, "notes_on_the_results": {"notes": ["The undoped crystal's own electrons and holes change the coefficient by 10 μV/K or more up to 10¹⁹ per cm³ at 900 K, and the second set's often at heavier doping and lower temperature too. Those values hang on the gap, and on giving electrons and holes the same relaxation time. r²SCAN usually makes a gap too narrow. HSE06 gives these bands a gap of 1.68 eV.", "The bands have a gap of 0.97 eV, against a gap of 0.97 eV without spin–orbit coupling.", "The sums count the calculated bands' states within 1.2 eV of the band edges, with BoltzTraP2's limit on the Fermi function's argument (fd._FD_XMAX) set to 60. For the second set, our script finds the mean squared velocity at each energy in bins of 0.005 meV, on up to eight randomly shifted k-meshes.", "BoltzTraP2 interpolated the bands from 1,254 k-points that symmetry leaves distinct, and misses further points near the edges by about 1 meV. The crystal's lattice planes lie up to 12.4 Å apart, so each k-point near a band edge was put on a line of 16 across the zone, at right angles to those planes. As a check, the sums were repeated with lines of half as many, and with a Fourier series that is smoother from one line to the next, each time with other random shifts. That changes the given tables of Seebeck coefficients and conductivities by 2% or less, with a coefficient's size taken as at least 86 μV/K and at most 500.", "The undoped values hang on the gap, and the coefficient above all on the assumption that electrons and holes have the same relaxation time. At 600 K they hold only for a perfect crystal, since a real one's defects can outnumber so few carriers. At 300 K so few carriers cross the gap that they aren't given.", "The remaining notes are on the crystal's structure and ground state.", "At its size, the gap in r²SCAN+rVV10 is typically 20 to 40% too narrow, by our tests, and can be under half the real one."]}, "run_times": {"this_property": ["r²SCAN single point, 2 runs (20 atoms): 13 s (24 k-points) and 33 s (72 k-points) on 4 vCPUs.", "r²SCAN single point with band energies, 3 runs (20 atoms, 24 k-points): from 16 s (bands at 20 k-points) to 37 s (bands at 56 k-points) on 4 vCPUs, summing to 74 s.", "r²SCAN+SOC single point with band energies, 2 runs (20 atoms, 24 k-points): 20 s (bands at 26 k-points) and 72 s (bands at 141 k-points) on 16 vCPUs (AMD EPYC).", "r²SCAN+SOC single point with band energies, 6 runs (20 atoms, 24 k-points): from 2.5 min to 6.3 min (both of those: bands at 189 k-points) on 16 vCPUs (Intel Xeon), summing to 28 min.", "BoltzTraP2, band interpolation and Boltzmann transport, 3 runs (20 atoms, 12 bands): from 12 s (630 irreducible k-points) to 22 s (1,254 irreducible k-points) on 4 vCPUs (Intel Xeon), summing to 55 s.", "Together these used 8.1 vCPU-hours."]}}